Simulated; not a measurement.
{"formula": "Pd3B", "space_group": "Pnma", "property": "surface energy and work function", "of": {"face": "(1 0 0)", "termination": "Pd, with B at 0.40 Å beneath it as cut"}, "method": {"name": "r²SCAN on a slab", "program": "dft", "known_error": "In our r²SCAN tests, work functions were 0.2 eV too low on average and up to 0.7 (37 faces of 16 crystals), and five elements' mean surface energies within 21% of measurement; compounds' are untested."}, "notes": ["The surface stress is rough: in our test on one face of a metal, it went from 0.8 to 1.9 N/m with the mesh and the thickness.", "The cut breaks 43.1 Pd–Pd (2.83 to 2.90 Å) and 16.2 Pd–B (2.14 to 2.16 Å) bonds per nm², for the two new faces together.", "The slab is bare and stoichiometric. A learned potential (PET-OMat) chose its cut and starting positions, from which r²SCAN relaxed it. A reconstruction may have been missed, and no other thickness was tried."], "structure": {"cell": {"a": 5.483, "b": 7.629, "c": 4.862}, "sites": [["Pd", "4c", 0.0387, 0.25, 0.1587], ["Pd", "8d", 0.1791, 0.0718, 0.6762], ["B", "4c", 0.3886, 0.25, 0.9349]], "relaxed_in": "r²SCAN", "starting_structure": "a measured one from the Crystallography Open Database", "slab": {"atoms": 32, "thickness_A": 11.0, "surface_cell": {"a": 4.86, "b": 7.63, "gamma": 90.0}}}, "values": {"surface_energy_J_per_m2": 1.91, "work_function_eV": 4.9, "tensile_surface_stress_averaged_over_directions_N_per_m": 1.8, "outer_atoms_move_out_from_slab_middle_A": {"Pd": -0.24}}, "ground_state": {"method": "r²SCAN", "program": "dft", "energy_above_hull_meV_per_atom": 0, "magnetic_order": "none"}, "run_times": {"this_property": ["The learned potential PET-OMat, first guess at the structure, which DFT may not use (16 atoms): 11 s on 4 vCPUs (AMD EPYC).", "The learned potential PET-OMat, screening and relaxations of candidate slabs, 3 runs (at most 112 atoms): from 53 s (1 face) to 4.9 min (13 faces) on 16 vCPUs, summing to 7.5 min.", "r²SCAN relaxation in a fixed cell, 3 runs (cell with vacuum): from 38 s (48 atoms, 35 k-points, 5 steps) to 47 s (32 atoms, 56 k-points, 4 steps) on 16 vCPUs, summing to 2.1 min.", "r²SCAN single point, 6 runs: from 19 s (16 atoms, 1,152 k-points) to 59 s (48 atoms, 80 k-points, cell with vacuum) on 16 vCPUs, summing to 3.8 min.", "Together these used 3.6 vCPU-hours.", "These runs were for 3 cuts of its faces together."]}}